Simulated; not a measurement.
{"molecule": "GeMe3(OSiH3)", "what": "The cross section and rate for the ionisation of trimethyl(siloxy)germane by electrons, with its polarisability, in the gas", "formula": "C3H12GeOSi", "ligands": {"Me": "methyl", "OSiH3": "siloxo"}, "about": "Each species is calculated as one molecule in vacuum, in its lowest form found. Molecules are chosen to fill series, and some have never been made.", "series": ["The ions of GeMe3X, in the gas"], "method": {"structure": "The lowest form found of the neutral, a singlet, from starts that the learned potential OrbMol-v2 proposed. It was relaxed in ωB97X-D3(BJ), in PySCF.", "cross_section": "The binary-encounter-Bethe (BEB) model of Kim and Rudd (Phys. Rev. A 50, 3954), a formula with no fitted constant, on the binding and kinetic energies of Hartree–Fock orbitals from PySCF 2.15.1. Those are in def2-TZVP. The level with the largest share (91%) of the orbital that ωB97X-D3(BJ)'s ion lacks is moved to ωB97M-V's vertical ionisation energy, as is any that lies above that, and the others keep Hartree–Fock's energies, which are often too deep. The rates depend strongly on those levels, so they're rougher than the peak. It's the total over all the ions that a collision gives, but leaves out excitation followed by autoionisation. Orbitals of like energies are listed together. Atoms beyond Ne have that basis uncontracted, and SBKJC core potentials, after Huo and Kim (Chem. Phys. Lett. 319, 576). Ionisation from those cores is left out.", "on_G₀W₀'s_levels": "The same sum, on ωB97X-D3(BJ)'s orbitals in that basis, with their binding energies from PySCF's G₀W₀ (density-fitted, by analytic continuation), and with no level moved. Each estimates a band of the photoelectron spectrum, without spin–orbit coupling, though beyond about 20 eV a real band often breaks up into satellites. Levels that DFT puts deeper than 40 eV only keep DFT's energies, and are marked so. A level's make-up is Löwdin's, in the free atoms' orbitals.", "dipole_and_polarisability": "ωB97M-V without its VV10 term, in PySCF, with all electrons in x2c-TZVPPall and diffuse functions. The polarisability is the electronic part alone, from the dipole in small static fields."}, "checks_against_measurements": ["On 13 measured peak cross sections of main-group molecules (etchants, CO2 and halides of Si, Ga, Ge and Sn), BEB on Hartree–Fock's levels is off by a mean of 1.54 Å² (20.6%), and it misses the limits that were set beforehand (20% in values, 50% in their differences, and 85% of those with the right sign). Its mean signed error is -9.8%, and its largest is 3.71 Å². Its differences between related molecules are 38% off, and 10 of the 11 that are clearly not zero have the right sign. On those 13, BEB on G₀W₀'s levels is off by 22.7%, and misses the limits too. On 7 more (alcohols, oxides of nitrogen and C2H2), which are too few to judge, the two are off by 12.5% and 20.6%, or 16.1% and 19.5% with a rough value for SiMe4.", "The rates, and the cross sections away from the peak, aren't checked.", "On 240 measured photoelectron bands up to 20 eV, of 50 small closed-shell molecules with no metal (matched in order), G₀W₀ is off by a mean of 0.24 eV (1.6%) and at most 1.0 eV, which passes the limit of 3% that was set beforehand. On 58 measured first bands of closed shells, many with heavy atoms, G₀W₀ is off by a mean of 0.15 eV (1.3%) and at most 0.5 eV, which passes the limit of 3% that was set beforehand. Radicals' aren't checked.", "On 16 measured polarisabilities (of hydrides, halides, three metallocenes and OsO4), ωB97M-V is off by a mean of 0.31 Å³ (3.6%), which passes the limit of 6% that was set beforehand, as do its trends. It had no case like this one, so this counts as unchecked."], "vertical_ionisation_energy_eV": {"ωB97M-V": 9.98, "PBE0-D3(BJ)": 9.6, "r²SCAN-D4": 9.35, "B2GP-PLYP-D3(BJ)": 10.07, "CCSD(T)": 10.14}, "Hartree–Fock_orbitals_[binding_eV,kinetic_eV,electrons]": [[11.2, 34.1, 2, "moved to the ionisation energy"], [11.3, 32.0, 2], [12.2, 24.4, 4], [14.2, 33.4, 2], [14.5, 37.1, 4], [14.8, 26.6, 2], [15.2, 27.5, 4], [15.7, 26.1, 6], [17.7, 22.6, 2], [19.9, 26.5, 2], [25.3, 32.9, 4], [26.4, 29.1, 2], [35.2, 70.2, 2], [305.2, 435.9, 6], [558.6, 794.4, 2]], "BEB_cross_section_Å²": {"10 eV": 0.00222, "12 eV": 0.325, "15 eV": 1.61, "20 eV": 5.54, "30 eV": 11.3, "50 eV": 16.0, "70 eV": 17.0, "100 eV": 16.5, "200 eV": 12.9, "500 eV": 7.51, "1000 eV": 4.53}, "its_peak": {"eV": 73, "Å²": 17.0}, "BEB_rate_coefficient_for_Maxwellian_electrons_m³_per_s": {"kT = 2 eV": {"value": 2.7e-16, "with_the_methods'_highest_and_lowest_ionisation_energies": [2.6e-16, 3.3e-16]}, "kT = 3 eV": {"value": 2.6e-15, "with_the_methods'_highest_and_lowest_ionisation_energies": [2.5e-15, 2.9e-15]}, "kT = 5 eV": {"value": 1.9e-14, "with_the_methods'_highest_and_lowest_ionisation_energies": [1.9e-14, 2e-14]}, "kT = 10 eV": {"value": 1.1e-13, "with_the_methods'_highest_and_lowest_ionisation_energies": [1.1e-13, 1.1e-13]}}, "on_G₀W₀'s_levels": {"G₀W₀_levels_[binding_eV,kinetic_eV,electrons,make-up]": [[10.4, 40.3, 2, "36% O 2p, 35% C 2p"], [10.6, 37.3, 2, "45% C 2p, 26% O 2p"], [11.6, 26.2, 4, "36% H 1s, 26% C 2p"], [13.2, 32.8, 4, "34% O 2p, 26% H 1s"], [13.4, 40.4, 2, "41% O 2p, 23% C 2p"], [14.0, 27.2, 2, "59% C 2p, 39% H 1s"], [14.3, 26.7, 4, "55% C 2p, 36% H 1s"], [14.7, 25.2, 6, "52% C 2p, 30% H 1s"], [16.4, 22.3, 2, "26% H 1s, 26% C 2p"], [18.2, 24.8, 2, "31% O 2p, 25% Si 3s"], [22.3, 33.8, 4, "51% C 2s, 38% H 1s"], [23.2, 29.4, 2, "48% C 2s, 32% H 1s"], [29.7, 69.9, 2, "74% O 2s"], [279.3, 435.5, 6, "99% C 1s", "DFT's"], [522.2, 793.8, 2, "100% O 1s", "DFT's"]], "BEB_cross_section_Å²": {"12 eV": 0.404, "15 eV": 2.2, "20 eV": 6.75, "30 eV": 13.1, "50 eV": 18.0, "70 eV": 18.8, "100 eV": 18.1, "200 eV": 14.1, "500 eV": 8.15, "1000 eV": 4.9}, "its_peak": {"eV": 70, "Å²": 18.8}, "BEB_rate_coefficient_for_Maxwellian_electrons_m³_per_s": {"kT = 2 eV": 3.3e-16, "kT = 3 eV": 3.2e-15, "kT = 5 eV": 2.3e-14, "kT = 10 eV": 1.3e-13}, "agreement": "Its first level, at 10.38 eV, is 4% above ωB97M-V's vertical ionisation energy. Its peak is 11% above that on Hartree–Fock's levels, and its rate at kT = 3 eV is 23% above theirs."}, "in_ωB97M-V": {"dipole_moment_D": 2.15, "mean_polarisability_Å³": 14.4}, "atoms_in_ωB97X-D3(BJ)_Å": "Ge 0.000 0.000 0.000; C -0.152 0.223 1.927; H 0.837 0.147 2.404; H -0.575 1.210 2.169; H -0.806 -0.551 2.354; C 1.027 1.434 -0.815; H 0.577 2.408 -0.572; H 2.064 1.428 -0.447; H 1.042 1.317 -1.908; C 0.638 -1.760 -0.502; H 1.669 -1.916 -0.148; H 0.622 -1.870 -1.596; H -0.005 -2.537 -0.063; Si -2.881 1.088 -0.236; O -1.660 0.105 -0.679; H -2.385 2.469 0.043; H -3.555 0.600 1.001; H -3.883 1.152 -1.331", "run_times": ["ωB97X-D3(BJ) relaxations of a neutral species, with its vibrations, and its single points in four functionals and with spin–orbit coupling, and its ions at that structure, its Hartree–Fock orbitals and its dipole in small fields, in PySCF (18 atoms): 492 s on 8 vCPUs (AMD EPYC).", "ωB97X-D3(BJ) single points of a neutral and its cation, with the neutral's Hartree–Fock orbitals and G0W0 levels, in PySCF (18 atoms): 113 s on 8 vCPUs (Intel Xeon)."]}